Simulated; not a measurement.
{"formula": "La8FeAg2", "space_group": "C2/m", "property": "relaxed structure and formation energy", "method": {"name": "r²SCAN", "program": "dft", "known_error": "On magnetic metals in our tests, it missed measured formation enthalpies by 0.08 eV per atom and volumes by 2% on average. Its competing phases and elements may have used any of our builds. Put on one zero, their energies agreed within 0.13 meV per atom in nine of ten, but about one magnetic run in fifty ended in another state."}, "notes": ["A learned potential took the relaxation's first steps, and DFT finished it. No distortion of lower symmetry was looked for, except any that an order of spins or orbitals brings, so the crystal may be unstable against one.", "The hull is built from a list of measured and predicted phases of these elements, in the same method. Most of those were relaxed by a learned potential and then loosely by DFT, which in a few left the potential's cell as it was.", "In our tests the cohesive energies of 22 transition metals missed by 0.4 eV per atom on average, and a compound carries its elements' errors in proportion.", "The states at the Fermi level are averaged over about 0.1 eV.", "A label such as La1 counts that element's sites, in the structure's order.", "The formation energy is relative to double hcp La, ferromagnetic bcc Fe and fcc Ag.", "Our list of phases has no other structure of this formula, so none was compared.", "r²SCAN puts the magnetic metals Cr, Fe and Co too low in energy beside many of their compounds, so one that has been made can seem unstable, most of all where that element is among its competing phases. In our tests, the formation energies of CoSb, Co₂P, Zr₂Co, HfCo₂, FeGe, FeSi and Cr₃Si lay about 0.1 to 0.2 eV per atom above measured ones, but those of Pt's alloys with Cr or Fe (CrPt₃, FePt, FePt₃ and Fe₃Pt) lay about as far below.", "r²SCAN can give a metal moments that are too large, or that the real one lacks, and can choose the wrong order."], "structure": {"cell": {"a": 19.09, "b": 3.994, "c": 9.542, "beta": 95.54}, "sites": [["La", "4i", 0.0913, 0, 0.5226], ["La", "4i", 0.1459, 0, 0.0009], ["La", "4i", 0.285, 0, 0.658], ["La", "4i", 0.49, 0, 0.7906], ["Fe", "2a", 0, 0, 0], ["Ag", "4i", 0.3291, 0, 0.2536]], "relaxed_in": "r²SCAN", "before_relaxation": {"source": "a calculated one from the Alexandria database", "space_group": "C2/m", "cell": {"a": 19.122, "b": 3.998, "c": 9.301, "beta": 94.92}, "sites": [["La", "4i", 0.0904, 0, 0.5089], ["La", "4i", 0.1471, 0, 0.0091], ["La", "4i", 0.2814, 0, 0.6572], ["La", "4i", 0.4959, 0, 0.8008], ["Fe", "2a", 0, 0, 0], ["Ag", "4i", 0.3326, 0, 0.2562]]}}, "values": {"formation_energy_eV_per_atom": 0.014, "energy_above_hull_meV_per_atom": 113, "cohesive_energy_eV_per_atom": 3.79, "band_gap_eV": 0.0, "states_at_fermi_level_per_eV_per_atom": 0.88, "unenhanced_sommerfeld_coefficient_mJ_per_K2_per_mol_of_atoms": 2.07, "density_g_per_cm3": 6.34, "volume_Å3_per_atom": 32.92, "magnetic_order": "ferromagnetic", "kind_of_order_is_decided_in_this_method": true, "net_moment_μB_per_formula_unit": 2.66, "dimensions_of_bonding": 3, "is_polar": false, "nearest_neighbours_Å": {"La–Fe": 2.78, "La–Ag": 3.13}, "neighbours": {"La1": "2 Ag at 3.20 Å and 10 La at 3.47 to 3.99 Å", "La2": "1 Fe at 2.78 Å, 3 Ag (2 at 3.22 and 1 at 4.05 Å) and 8 La (2 at 3.94, 4 at 3.96 and 2 at 3.99 Å)", "La3": "2 Ag at 3.13 Å (79° apart) and 10 La at 3.65 to 4.00 Å", "La4": "2 Fe at 2.82 Å (90° apart), 1 Ag at 3.52 Å and 12 La at 3.80 to 4.00 Å", "Fe": "6 La (2 at 2.78 and 4 at 2.82 Å) [octahedron]", "Ag": "9 La (7 at 3.13 to 3.52 and 2 at 4.03 to 4.05 Å) and 2 Ag at 3.99 Å"}, "shortest_distances_of_other_pairs_Å": {"Fe–Fe": 3.99}, "energy_above_that_mixture_meV_per_atom": 113}, "run_times": {"relaxation_and_ground_state": ["The learned potential PET-OMat, first guess at the structure, which DFT may not use (11 atoms): 7 s on 4 vCPUs (AMD EPYC).", "r²SCAN single point, 2 runs (11 atoms): 31 s (24 k-points, spin-polarised) and 36 s (120 k-points, light settings) on 4 vCPUs.", "r²SCAN single point, 20 runs (spin-polarised): from 22 s (11 atoms, 150 k-points, light settings) to 10 min (22 atoms, 72 k-points, light settings) on 16 vCPUs, summing to 47 min.", "r²SCAN relaxation, 6 runs (spin-polarised): from 2.8 min (22 atoms, 80 k-points, 11 steps) to 17 min (44 atoms, 36 k-points, 15 steps) on 16 vCPUs, summing to 48 min.", "r²SCAN single point with band energies (11 atoms, 270 k-points, bands at 204 k-points, spin-polarised): 2.2 min on 16 vCPUs (Intel Xeon).", "Together these used 26 vCPU-hours."]}}